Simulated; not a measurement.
{"formula": "CsSn5Cl11", "space_group": "C2/m", "property": "relaxed structure and formation energy", "method": {"name": "r²SCAN+rVV10", "program": "dft"}, "notes": ["A learned potential took the relaxation's first steps, and DFT finished it. No distortion of lower symmetry was looked for, except any that an order of spins or orbitals brings, so the crystal may be unstable against one.", "The values with spin–orbit coupling rest on a further run, with no atom moved. All the others leave it out.", "The hull is built from a list of measured and predicted phases of these elements, in the same method. Most of those were relaxed by a learned potential and then loosely by DFT, which in a few left the potential's cell as it was.", "A label such as Sn1 counts that element's sites, in the structure's order.", "The formation energy is relative to bcc Cs, grey Sn and Cl₂ molecules.", "Our list of phases has no other structure of this formula, so none was compared.", "The gap of a halide in r²SCAN+rVV10 is typically 25 to 35% too narrow, by our tests."], "structure": {"cell": {"a": 11.693, "b": 12.98, "c": 7.028, "beta": 109.55}, "sites": [["Cs", "2a", 0, 0, 0], ["Sn", "2b", 0, 0.5, 0], ["Sn", "8j", 0.1916, 0.1738, 0.7059], ["Cl", "2c", 0, 0, 0.5], ["Cl", "4i", 0.3118, 0, 0.618], ["Cl", "8j", 0.1122, 0.233, 0.2977], ["Cl", "8j", 0.1688, 0.3703, 0.8948]], "relaxed_in": "r²SCAN+rVV10", "before_relaxation": {"source": "a calculated one from the Alexandria database", "space_group": "C2/m", "cell": {"a": 12.157, "b": 13.064, "c": 7.579, "beta": 111.73}, "sites": [["Cs", "2a", 0, 0, 0], ["Sn", "2b", 0, 0.5, 0], ["Sn", "8j", 0.1962, 0.176, 0.7013], ["Cl", "2c", 0, 0, 0.5], ["Cl", "4i", 0.3113, 0, 0.6325], ["Cl", "8j", 0.1183, 0.2241, 0.3021], ["Cl", "8j", 0.1667, 0.3662, 0.921]]}}, "values": {"formation_energy_eV_per_atom": -1.307, "energy_above_hull_meV_per_atom": 66, "cohesive_energy_eV_per_atom": 3.22, "band_gap_eV": 2.86, "gap_is_direct": false, "least_direct_gap_eV": 3.12, "density_g_per_cm3": 3.69, "volume_Å3_per_atom": 29.56, "magnetic_order": "none", "formation_energy_with_spin_orbit_eV_per_atom": -1.298, "band_gap_with_spin_orbit_eV": 2.81, "least_direct_gap_with_spin_orbit_eV": 3.05, "dimensions_of_bonding": 3, "is_polar": false, "nearest_neighbours_Å": {"Sn–Cl": 2.6, "Cs–Cl": 3.51}, "neighbours": {"Cs": "10 Cl (2 at 3.51, 4 at 3.66 and 4 at 4.06 Å) [2 more Cl at 4.64 Å]", "Sn1 and Sn2": "6 Cl at 2.60 to 3.17 Å [more Cl from 3.63 Å]", "Cl1": "4 Sn at 3.17 Å and 2 Cs at 3.51 Å", "Cl2": "3 Sn (2 at 2.83 and 1 at 2.85 Å)", "Cl3": "2 Sn at 2.60 and 2.81 Å (98° apart) and 1 Cs at 3.66 Å", "Cl4": "3 Sn (1 at 2.79, 1 at 2.87 and 1 at 2.93 Å) and 1 Cs at 4.06 Å"}, "lowest_mixture_of_other_formulas": [{"formula": "SnCl2", "space_group": "Pnma", "share_of_atoms": 0.529, "formation_energy_eV_per_atom": -1.218, "structure_is_from": "the Materials Project"}, {"formula": "CsSn2Cl5", "space_group": "I4/mcm", "share_of_atoms": 0.471, "formation_energy_eV_per_atom": -1.546, "structure_is_from": "the Materials Project"}], "energy_above_that_mixture_meV_per_atom": 66}, "notes_on_the_results": {"notes": ["Through its 6 Cl, Sn1 shares edges with 4 Sn, and corners with 4 Sn (Sn–Cl–Sn 143°). Through its 6 Cl, Sn2 shares edges with 4 Sn, and corners with 3 Sn (Sn–Cl–Sn 89 to 180°). That count leaves out Cs.", "No moments survive from a start with parallel spins.", "The band gap is indirect, from Γ to the zone-boundary point k = (0, 1, 0). The least direct gap lies at the zone-boundary point k = (1, 0, −0.5). Here k is in the reciprocal axes of the conventional cell."], "on_the_method": {"known_error": "On compounds with a large volume per atom in our tests, it missed measured formation enthalpies by 0.06 eV per atom and volumes by 1.7% on average. Its competing phases and elements may have used any of our builds. Put on one zero, their energies agreed within 0.13 meV per atom in nine of ten, but about one magnetic run in fifty ended in another state."}}, "run_times": {"relaxation_and_ground_state": ["The learned potential PET-MAD, first guess at the structure, which DFT may not use (17 atoms): 9 s on 4 vCPUs (AMD EPYC).", "r²SCAN+rVV10 single point, 2 runs (17 atoms): 8 s (18 k-points, spin-polarised) and 17 s (90 k-points) on 16 vCPUs (Intel Xeon).", "r²SCAN+rVV10 single point (17 atoms, 12 k-points): 9 s on 4 vCPUs (Intel Xeon).", "r²SCAN+rVV10 relaxation (17 atoms, 18 k-points, 9 steps): 28 s on 16 vCPUs (Intel Xeon).", "r²SCAN+rVV10 single point with band energies, 2 runs (17 atoms, 24 k-points): 11 s (bands at 27 k-points) and 15 s (bands at 68 k-points) on 16 vCPUs (Intel Xeon).", "r²SCAN+rVV10+SOC single point with band energies (17 atoms, 12 k-points, bands at 12 k-points): 16 s on 16 vCPUs (Intel Xeon).", "Together these used 27 vCPU-minutes."]}}